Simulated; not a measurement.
{"formula": "NbNiGe", "space_group": "I4/mmm", "property": "optical response and colour of a metal", "method": {"name": "r²SCAN", "program": "dft", "known_error": "In our tests on 21 metals, its reflectance near 633 nm missed the measured one by 4 percentage points in the median, but by 19 to 28 in copper, TiN and AuAl₂, and in an earlier test by 38 in VN."}, "notes": ["The spectrum is that of independent particles, without local fields or spin–orbit coupling. The free electrons' damping isn't calculated, but taken as 0.1 eV. The transitions between bands are smeared by 0.1 eV, and their lifetimes, which would smooth peaks and dips, are left out.", "A reflectance is a flat surface's at normal incidence, and the colour is that of its mirror reflection in daylight. They and ε are means over polarisations. The film is free-standing and has that mean ε, and the sunlight is AM1.5G. The sphere is far smaller than the wavelength, and a value for a range is a mean over photon energy.", "These are the figures of the magnetic order that is given, and can change much with that order. The plasma energy and colour can be far off if the moments are false.", "The lowest plasmon is taken as the first energy at which ε₁ rises through zero with an ε₂ under 2, or under 5 if that zero is sharp. The strongest peak of energy loss can lie far higher. Over 8 eV ε₁ often grazes zero, so the plasmon can be many eV wide, and another zero could have counted. Its energy hasn't been tested against measurement.", "The remaining notes are on the crystal's structure and ground state.", "r²SCAN can give a metal moments that are too large, or that the real one lacks, and can choose the wrong order."], "caution": "The crystal's structure or ground state is in some doubt; see the notes after the results.", "structure": {"cell": {"a": 3.633, "c": 12.97}, "sites": [["Nb", "4e", 0, 0, 0.1727], ["Ni", "4c", 0, 0.5, 0], ["Ge", "4e", 0, 0, 0.378]], "relaxed_in": "r²SCAN", "starting_structure": "a calculated one from the Alexandria database"}, "values": {"unscreened_plasma_energy_of_free_electrons_eV": 2.56, "least_unscreened_plasma_energy_over_polarisations_eV": 2.29, "polarisation_of_plasmon_and_onset": "along c", "lowest_plasmon_eV": 19.85, "interband_onset_eV": null, "reflectance_percent": {"450 nm": 55, "550 nm": 53, "633 nm": 54, "650 nm": 54}, "permittivity_at_633_nm": {"ε1": 6.1, "ε2": 25}, "interband_ε2": {"0.5 eV": 51, "0.75 eV": 46, "1 eV": 28, "1.25 eV": 28, "1.5 eV": 28, "2 eV": 24, "3 eV": 18, "5 eV": 8.8}, "colour_CIELAB": {"L*": 78, "a*": 1, "b*": -1, "C*": 1}, "sunlight_absorbed_by_an_opaque_piece_percent": 45, "daylight_through_a_10_nm_film_percent": 18, "width_of_hyperbolic_range_eV": 0.0, "absorption_of_a_small_sphere_in_water_um2_per_um3": {"400 to 700 nm": 11, "700 to 1350 nm": 4.2}, "mean_interband_ε2_from_800_to_2500_nm": 35}, "ground_state": {"method": "r²SCAN", "program": "dft", "energy_above_hull_meV_per_atom": 41, "magnetic_order": "antiferromagnetic"}, "notes_on_the_results": {"notes": ["The free electrons' plasma energy is 2.56 eV (2.3 across c and 3.0 along c). The plasmon is given for light polarised along c, where the crystal conducts best. That polarisation's ε₁ first rises through zero at 1.07 eV, but with an ε₂ of 26 that is too damped to count as a plasmon. The lowest zero that is sharp, or has little loss, is the plasmon at 19.85 eV.", "For light polarised along c, the ε₂ of the transitions between bands is already over 1 at 0.3 eV, the lowest energy that is looked at, so no onset is given. A clear window, in which it stays under 1 just above the plasmon, is looked for only where the plasmon lies under 5 eV.", "The absorption of a small sphere of it in water has no strong, clear peak between 0.5 and 5 eV, but rises to 54 μm² per μm³ by 5 eV. The sphere's plasmon needs ε₁ near −3.5 and a small ε₂.", "From 3.76 eV to 4.90 eV, ε₁ is negative for one polarisation and positive for another, and that is the widest of several such stretches. But to count as hyperbolic it has to be larger in size than ε₂ in both, and no such range is 0.05 eV wide. Within that stretch it comes nearest at 4.48 eV, where ε is 1.9 + 10i across c and −2.3 + 8.7i along c.", "The remaining notes are on the crystal's structure and ground state.", "The crystal lies 41 meV per atom above another structure of this formula, one from the Materials Project in space group Pnma."]}, "run_times": {"this_property": ["r²SCAN single point with independent-particle optics (12 atoms, 512 k-points, 128-point k-mesh for the optics, 184 bands, k·p interpolation between the k-points, spin-polarised): 77 s on 16 vCPUs (Intel Xeon)."]}}